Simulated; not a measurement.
{"formula": "HgCoCl4", "space_group": "P-42c", "property": "orbital make-up of the electronic states", "method": {"name": "r²SCAN+U+rVV10 (U = 2.3 eV on Co), with Löwdin's projections of the states", "program": "our DFT code", "known_error": "In our tests on eleven compounds of Cr to Ni, VASP's U, which acts on other orbitals than our DFT code's, gave the d states 1 to 9 points more of the valence edge, in one made the lowest empty state another band's, and moved the d states' centre up by up to 0.4 eV and the anion's p down by up to 0.6 in the five where those were compared, while another choice of orbitals often changes a share by 10 to 60% of itself."}, "notes": ["Our DFT code projects the states on free atoms' orbitals, made orthogonal by Löwdin's method, and our own script averages over energy, so counts and shares are approximate.", "A shell's centre is the mean energy of the middle 80% of its filled states, over all its element's atoms, and its marks are the means around their 10% and 90% points. Its count includes its share of the bonds, so a formally empty shell has one too.", "Energies are from the valence-band top, and states are counted down to −12 eV, or −17 for Hg 5d and Cl 3p. A shell may have gaps between its marks, so its centre is a mean and needn't be a level. Weight in a distant band can pull a mark far out, and the centre too.", "The U lowers the filled states of the shell that it acts on and raises the empty ones, so these figures depend on its size.", "The shares of the highest filled and the lowest empty state are means over any states that are degenerate with them. Those within 0.3 eV can differ, since a flatter band nearby can outweigh that state.", "These states are calculated without spin–orbit coupling, which would split Hg 5d.", "The remaining notes are on the crystal's structure and ground state.", "In our tests on five chlorides and bromides, the gap in r²SCAN with a U was up to 1.5 eV too narrow.", "r²SCAN+U+rVV10 can choose the wrong magnetic order, or give one to a crystal that really has none."], "caution": "Some of these results are doubtful; see the notes after them.", "structure": {"cell": {"a": 5.38, "c": 11.021}, "sites": [["Hg", "2e", 0, 0, 0], ["Co", "2b", 0.5, 0, 0.25], ["Cl", "8n", 0.2645, 0.2707, 0.6337]], "relaxed_in": "r²SCAN+U+rVV10 (U = 2.3 eV on Co)", "starting_structure": "a calculated one from the Alexandria database"}, "values": {"filled_shells": {"Hg 5d": {"electrons_per_atom": 10.0, "centre_eV": -5.52, "lower_mark_eV": -5.9, "upper_mark_eV": -3.2}, "Co 3d": {"electrons_per_atom": 7.2, "centre_eV": -2.99, "lower_mark_eV": -4.9, "upper_mark_eV": -0.6}, "Cl 3p": {"electrons_per_atom": 5.6, "centre_eV": -2.02, "lower_mark_eV": -4.6, "upper_mark_eV": -0.6}}, "shares_within_0.3_eV_of_the_valence_band_top_percent": {"Cl 3p": 60, "Co 3d": 36, "Hg 5d": 3, "the rest": 1}, "shares_within_0.3_eV_of_the_conduction_band_bottom_percent": {"Cl 3p": 27, "Co 3d": 2, "the rest": 71}, "shares_of_the_highest_filled_state_percent": {"Cl 3p": 62, "Co 3d": 33, "Hg 5d": 4, "the rest": 1}, "shares_of_the_lowest_empty_state_percent": {"Cl 3p": 25, "Co 3d": 1, "the rest": 75}, "other_spins_edge_below_the_valence_band_top_eV": 0.23, "other_spins_edge_above_the_conduction_band_bottom_eV": 0.11, "top_and_bottom_have_opposite_spins": true}, "ground_state": {"method": "r²SCAN+U+rVV10", "program": "our DFT code", "energy_above_hull_meV_per_atom": 80, "magnetic_order": "ferromagnetic", "kind_of_order_is_decided_in_this_method": false}, "notes_on_the_results": {"notes": ["The rest of the states lies in shells that aren't named, such as most elements' outer s, or in no orbital, as between the atoms. At the conduction-band bottom it is so large that the named shells are a poor description. Most metals' empty p shells aren't projected on, so their neighbours' counts and shares take in part of that weight.", "The remaining notes are on the crystal's structure and ground state.", "The magnetic order is undecided, since the lowest states are too close to rank with confidence.", "The gap depends on the order: in r²SCAN+U+rVV10 and on the same k-points, another state, with opposed spins and no net moment, has a gap that is 0.19 eV wider.", "The electrons with a U may settle in several states, and this is the lowest that a search found in this cell."]}, "run_times": {"this_property": ["Our DFT code, r²SCAN+U+rVV10 single point with density of states (12 atoms, 75 k-points, 605-point k-mesh for the density of states, spin-polarised): 34 s on 16 vCPUs (AMD EPYC)."]}}